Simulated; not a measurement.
{"formula": "TlTaS3", "space_group": "Pnma", "property": "relaxed structure and ground state", "method": {"name": "vdW-DF-cx", "program": "VASP 6.6.1", "in_general": "The crystal is relaxed with density functional theory in VASP, a plane-wave PAW code, using vdW-DF-cx, a nonlocal van der Waals functional, with spin. DFT starts from a learned potential's guess (PET-MAD or PET-OMat) where that lies near the starting structure, and from the starting structure too where the guess goes far. A few collinear magnetic orders are tried wherever a moment survives, and the relaxation keeps the starting symmetry unless such an order lowers it. All this is at 0 K, for perfectly ordered crystals, without zero-point energy, spin–orbit coupling or a Hubbard U. VASP gives the energies, forces and stresses, and our own optimiser moves the atoms and the cell, with the stress corrected for the finite cutoff.", "caveats": ["Spin–orbit coupling, which is left out, may narrow or close this gap. In our tests on 202 insulators with thallium, pooled over methods from PBE and r²SCAN to hybrids and G₀W₀, it took 0.15 eV off the gap in the median, and up to 1.0."]}, "structure": {"cell": {"a": 9.124, "b": 3.476, "c": 14.172}, "sites": [["Tl", "4c", 0.0296, 0.25, 0.171], ["Ta", "4c", 0.3393, 0.25, 0.9298], ["S", "4c", 0.2425, 0.25, 0.7835], ["S", "4c", 0.3136, 0.25, 0.5006], ["S", "4c", 0.4737, 0.25, 0.1005]], "relaxed_in": "vdW-DF-cx", "starting_structure": "a measured one from the Crystallography Open Database", "before_relaxation": {"space_group": "Pnma", "cell": {"a": 9.228, "b": 3.503, "c": 14.209}, "sites": [["Tl", "4c", 0.0272, 0.25, 0.1708], ["Ta", "4c", 0.3393, 0.25, 0.9306], ["S", "4c", 0.2454, 0.25, 0.7854], ["S", "4c", 0.3105, 0.25, 0.5015], ["S", "4c", 0.4758, 0.25, 0.1]]}}, "values": {"volume_Å3_per_atom": 22.48, "density_g_per_cm3": 7.11, "formation_energy_eV_per_atom": -0.844, "band_gap_eV": 0.26, "least_direct_gap_eV": 0.3, "magnetic_order": "none"}, "measured": ["Measured at an unlisted temperature: a = 9.228 Å, b = 3.503 Å and c = 14.209 Å (Teske et al., Zeitschrift für anorganische und allgemeine Chemie 628, 1511, 2002; COD 1535386). The relaxed volume is 2.1% smaller. In the measured cell, the relaxed fractional coordinates put every atom within 0.04 Å of its measured place."], "notes_on_the_results": {"notes": ["Relaxed TlTaS₃: space group Pnma, 20 atoms in the primitive cell, 22.48 Å³ per atom, 7.11 g/cm³", "Neighbours: Tl has 8 S at 3.10 to 3.30 Å and 2 Tl at 3.48 Å. Ta has 6 S at 2.25 to 2.71 Å [TaS₆ octahedron, uneven bonds, angles 81 to 99°]. S1 has 1 Ta at 2.25 Å and 4 Tl (2 at 3.10 and 2 at 3.14 Å). S2 has 2 Ta at 2.44 Å (91° apart) and 3 Tl (1 at 3.13 and 2 at 3.30 Å). S3 has 3 Ta (2 at 2.47 and 1 at 2.71 Å) and 1 Tl at 3.28 Å. The shortest Ta–Ta distance is 3.48 Å.", "Formation energy: −0.844 eV per atom, from hcp Tl (space group P6_3/mmc), bcc Ta (space group Im-3m) and orthorhombic S₈ (space group Fddd).", "Magnetism: no moments survive from a start with parallel spins.", "Band gap (vdW-DF-cx): 0.26 eV, indirect, from Γ to a point near k = (0.25, 0, 0). At their nearest, the two edges' k-points lie 0.17 Å⁻¹ apart. The least direct gap is 0.30 eV, at a point near k = (0.17, 0, 0). Spin–orbit coupling, which is left out, may narrow or close this gap. In our tests on 202 insulators with thallium, pooled over methods from PBE and r²SCAN to hybrids and G₀W₀, it took 0.15 eV off the gap in the median, and up to 1.0. Here k is in the reciprocal axes of the conventional cell."]}, "run_times": {"this_calculation": ["VASP, vdW-DF-cx single point, 2 runs (20 atoms): 3.9 min (64 k-points) and 4.7 min (12 k-points, spin-polarised, light settings) on 32 vCPUs (AMD EPYC).", "The learned potential PET-OMat, finite-difference Hessian to precondition DFT's relaxation, 2 runs (20 atoms): 9 to 11 s each on 4 vCPUs (AMD EPYC).", "VASP, vdW-DF-cx relaxation, 2 runs (20 atoms): 5.3 min (20 k-points, 6 steps) and 6.2 min (60 k-points, 3 steps) on 32 vCPUs.", "VASP, vdW-DF-cx single point with band energies (20 atoms, 60 k-points, bands at 113 k-points): 6.8 min on 32 vCPUs (Intel Xeon).", "Together these used 14 vCPU-hours."]}}